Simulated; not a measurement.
{"material": "amorphous Nb₅₅Si₄₅ oxide", "nominal_atomic_percent": {"Nb": 16.79, "O": 69.47, "Si": 13.74}, "how_its_cells_were_made": "The learned potential PET-MAD-S 1.6 cooled 6 melts of about 99 atoms (starting temperature 4000 to 4300 K) at 87 to 94 K/ps, with its pressure corrected to DFT's, to 45% of their starting temperature, and then to 300 K in a few ps. VASP, in r²SCAN+rVV10 without spin, then relaxed each glass's atoms and volume at 0 K. Springs kept the hot anions from pairing. So fast a quench leaves more disorder than a real glass has, and the composition may really crystallise or unmix.", "cells": 6, "density": {"method": "The volume that VASP's r²SCAN+rVV10 gave after the learned potential's quench.", "known_error": "It was 4% from the measured density (root mean square) in 45 oxide glasses and dense films.", "caution": "Some of these results are doubtful; see the notes after them.", "g_per_cm3": 3.3, "notes_on_the_results": {"caution": ["In cells 3 and 6, 9.3 to 10% of the volume lies over 2.2 Å from any atom, where another cell of this glass has 1%. Such holes can put the density, the conductivity and the dielectric constants far under a dense film's."]}}, "thermal_conductivity": {"method": "Calculated by the harmonic theory of Allen and Feldman, in r²SCAN+rVV10 without spin, by our plane-wave PAW DFT code. That relaxed each cell's atoms again at its volume, to 0.003 eV/Å, and found its force constants by perturbation theory, at 500 eV and Γ. They were interpolated to 4×4×4 wavevectors, with the long-ranged forces of the Born charges. A mode's diffusivity sums its couplings to the others by the heat flux, and we gave that sum's delta function a Gaussian's standard deviation of 1.2 to 1.3 meV, which is four spacings of the lower half of the modes. The modes have Bose–Einstein statistics, and the structure is frozen at every temperature. Anharmonicity, the long free paths of sound waves, any electrons' heat and a film's interfaces are left out.", "known_error": "It usually reads low, and it failed its check on films. For about 55 bulk oxide glasses at room temperature, it gave a median 0.8 of the measured value, and 0.65 to 1.1 for eight in ten. About a quarter of those were measured as diffusivities, which we multiplied by our own heat capacities. For 19 oxide and nitride films the median was 0.8 too, but that range was 0.5 to 1.6, and it predicted the changes between one laboratory's films no better than assuming none. In–Zn and In–Ga–Zn oxides read 0.45 to 0.75, and no oxide of Hf or Zr could be checked. Other temperatures are nearly unchecked, and the cold values can be much lower still, as Si₃N₄'s was at 100 K.", "numerical_tests": "In tests on three to fourteen oxide cells each, other k-points, a higher cutoff or HSE06 moved the value at 300 K by under 2%. Twice the atoms moved Al₂O₃'s by 2%, and SiO₂'s by −1 ± 8%. VASP's force constants, with our own sum, agreed within 3% in two cells.", "cautions": ["Some of these results are doubtful; see the notes after them."], "at_300_k_w_per_m_k": 0.691, "its_standard_error_over_the_cells": 0.02, "by_cell_at_300_k_w_per_m_k": {"1": 0.719, "2": 0.721, "3": 0.666, "4": 0.669, "5": 0.765, "6": 0.607}, "thermal_diffusivity_at_300_k_mm2_per_s": 0.381, "by_temperature_w_per_m_k": {"100 K": 0.37, "150 K": 0.495, "200 K": 0.58, "250 K": 0.643, "300 K": 0.691, "400 K": 0.757, "500 K": 0.798, "600 K": 0.825}, "notes_on_the_results": {"cautions": ["In cell 2, some interpolated modes away from Γ are imaginary, and are left out."]}}, "minimum_thermal_conductivity": {"method": "Cahill and Pohl's formula, for comparison, with the speeds of sound from Voigt's averages of VASP's r²SCAN+rVV10 elastic constants. For those a learned potential proposed how the ions follow a strain.", "known_error": "For about 75 oxides and nitrides, the value at 300 K was a median 1.0 times the measured one, and 0.7 to 1.6 for eight in ten. Such cells' Young's moduli average about a fifth under the measured ones, so the speeds are probably a tenth low.", "longitudinal_and_transverse_speeds_km_per_s": [4.67, 2.72], "at_300_k_w_per_m_k": 0.83, "at_high_temperature_w_per_m_k": 0.91}, "thermodynamics": {"method": "Our harmonic sums over the same r²SCAN+rVV10 modes of our DFT code, at constant volume.", "known_error": "They weren't checked against measurements. They leave out anharmonicity, expansion, the glass transition and the configurational entropy.", "heat_capacity_j_per_g_k": {"100 K": 0.219, "150 K": 0.332, "200 K": 0.422, "250 K": 0.494, "300 K": 0.551, "400 K": 0.632, "500 K": 0.683, "600 K": 0.717}, "vibrational_entropy_at_300_k_j_per_k_and_mole_of_atoms": 17.4, "zero_point_energy_mev_per_atom": 85.6}, "vibrations": {"method": "Our sums over the same harmonic r²SCAN+rVV10 modes and Allen–Feldman diffusivities of our DFT code, with the cells pooled. A participation ratio is 1 where all atoms share a mode's energy equally.", "known_error": "They weren't checked against measurements. In four cells of various glasses, VASP's wavenumbers agreed within about 5 cm⁻¹ (root mean square). So small a cell describes the lowest band poorly, and overstates a localised mode's participation ratio.", "columns": ["per cent of the modes", "their mean diffusivity in mm²/s", "per cent of the conductivity at 300 K", "their mean participation ratio at Γ", "per cent of the infrared intensity at Γ, by the Born charges of every cell"], "by_wavenumber_per_cm": {"0 to 100": [8.2, 0.723, 22.9, 0.36, 0.4], "100 to 200": [14.5, 0.502, 27.2, 0.45, 2.5], "200 to 300": [15.7, 0.383, 20.8, 0.44, 6.8], "300 to 400": [14.0, 0.282, 12.3, 0.4, 9.7], "400 to 500": [10.6, 0.207, 5.9, 0.33, 9.2], "500 to 600": [6.8, 0.196, 3.0, 0.23, 10.4], "600 to 700": [6.8, 0.202, 2.5, 0.21, 11.7], "700 to 800": [5.6, 0.228, 1.8, 0.2, 11.9], "800 to 900": [5.1, 0.249, 1.5, 0.17, 13.6], "900 to 1000": [5.0, 0.267, 1.2, 0.17, 12.2], "1000 to 1100": [4.9, 0.253, 0.8, 0.16, 7.5], "1100 to 1200": [2.4, 0.143, 0.2, 0.07, 3.5], "1200 to 1300": [0.5, 0.026, 0.0, 0.03, 0.6]}}, "dielectric_response": {"method": "Perturbation theory in r²SCAN+rVV10 by our DFT code, on a shifted 2×2×2 mesh, with the ions' part from the harmonic modes at Γ. One soft mode can dominate that part in a cell, so these are medians over every cell.", "known_error": "These weren't themselves checked against measurements. In 356 oxide cells both constants were a median 2% above those of a method in VASP, whose static constant erred by about 25% against measured oxides. That one was 1.6 to 1.8 times too high for five of nine films with much La or Zr, and only 0.4 to 0.6 of the four highest measured constants, those of Nb₂O₅, SrTa₂O₆, LaLuO₃ and a bismuth borate.", "electronic_dielectric_constant": 3.27, "static_dielectric_constant": 10.4, "mean_born_charges_e": {"Nb": 5.48, "O": -2.08, "Si": 3.79}}, "run_times": ["r²SCAN+rVV10 relaxation, perturbation theory with a field and Allen–Feldman sums in our DFT code, 6 runs (98 to 102 atoms): 505 to 749 s each on 16 vCPUs (AMD EPYC)."]}